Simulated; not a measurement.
{"formula": "BaCaAuBi", "space_group": "F-43m", "property": "dielectric response", "method": {"name": "r²SCAN perturbation theory for the field, and r²SCAN+rVV10 finite displacements for the vibrations, at 0 K", "program": "dft"}, "notes": ["In our tests on crystals that have gaps under 1.5 eV and no Pb or Bi, the electronic permittivity was up to 40% off.", "The indices and the reflectance, at normal incidence, hold well below the gap and above the vibrations, and the polarisability is by Clausius and Mossotti's relation.", "The listed frequencies are harmonic, at Γ and transverse, with each degenerate set given once. Stability away from Γ wasn't calculated.", "The static permittivity is for a cell that keeps its shape, so it leaves out any part from a piezoelectric strain.", "The remaining notes are on the crystal's structure and ground state.", "Without spin–orbit coupling, the gap in r²SCAN+rVV10 of a compound of Pb, Bi or Po can be far wider than the real one, as it is in PbTe and Bi₂Te₃.", "With spin–orbit coupling a gap in r²SCAN+rVV10 is usually too narrow, so it needn't be nearer the real one than the gap without."], "caution": "Some of these results are doubtful; see the notes after them.", "structure": {"cell": {"a": 7.942}, "sites": [["Ba", "4a", 0, 0, 0], ["Ca", "4b", 0.5, 0.5, 0.5], ["Au", "4c", 0.25, 0.25, 0.25], ["Bi", "4d", 0.75, 0.75, 0.75]], "relaxed_in": "r²SCAN+rVV10", "starting_structure": "a calculated one from the Alexandria database"}, "values": {"static_permittivity": 36.3, "electronic_permittivity": 22.3, "ionic_permittivity": 14.0, "refractive_index": 4.72, "principal_refractive_indices": [4.719, 4.719, 4.719], "birefringence": 0.0, "reflectance_below_the_gap": 0.423, "electronic_polarisability_Å3_per_formula_unit": 26.2, "static_permittivity_tensor": [[36.3, 0, 0], [0, 36.3, 0], [0, 0, 36.3]], "electronic_permittivity_tensor": [[22.3, 0, 0], [0, 22.3, 0], [0, 0, 22.3]], "born_charges_e": [{"site": "Ba", "mean": 2.81}, {"site": "Ca", "mean": 2.86}, {"site": "Au", "mean": -1.04}, {"site": "Bi", "mean": -4.63}], "infrared_active_frequencies_cm-1": [39, 101, 130], "permittivity_that_each_adds": [1.89, 9.55, 2.61], "other_optical_frequencies_cm-1": [], "highest_polar_longitudinal_frequency_cm-1": 143}, "ground_state": {"method": "r²SCAN+rVV10", "program": "dft", "energy_above_hull_meV_per_atom": 84, "magnetic_order": "none"}, "notes_on_the_results": {"notes": ["The least direct gap is only 1.01 eV in r²SCAN+rVV10, whose gaps are usually too narrow, and spin–orbit coupling is left out, so the electronic permittivity and the figures that follow from it may be far off.", "Of the 14.0 that the ions add to the mean permittivity, 9.55 comes from the vibration at 101 cm⁻¹ (kinetic energy 51% Ba and 42% Bi), 2.61 from that at 130 cm⁻¹ (81% Ca and 18% Ba) and 1.89 from that at 39 cm⁻¹ (66% Au and 21% Bi). The polar vibrations' mean frequency, weighted by what each adds and taken over inverse squares, is 78 cm⁻¹.", "The lowest optical vibration's kinetic energy is 66% Au and 21% Bi, and the highest one's 81% Ca and 18% Ba."], "on_the_method": {"known_error": "In our tests against measurements, in r²SCAN, electronic permittivities over 5, in transition metals' compounds, were typically 16% too high (12 crystals), and static ones from 20 to 40 were 16% off (20, mostly measured at room temperature)."}}, "run_times": {"this_property": ["r²SCAN+rVV10 finite-difference Γ-point phonons with their ground state (4 atoms, 6×6×6 k-mesh): 56 s on 4 vCPUs (Intel Xeon).", "r²SCAN DFPT permittivity and Born charges with their ground state (4 atoms, 6×6×6 k-mesh, 10×10×10 k-mesh for the density and further k-points of its own for the field's response): 48 s on 4 vCPUs (AMD EPYC).", "Together these used 6.9 vCPU-minutes."]}}